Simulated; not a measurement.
{"subject": "Diffusion of one Cu adatom on TiN(111), with a full layer of F in the places of the next N", "series": ["Adatoms on TiN(111), with a full layer of F in the places of the next N, in which the adatom changes"], "substrate": "The cell has Ti₄₈F₁₂N₃₆O₁₂ and one adatom, in 10.35 × 10.35 Å at 120°, and is 24.9 Å high. The slab was cut from the bulk crystal, with 7 atomic layers, of which 4 are Ti. The lowest 3 are held at the bulk's places. A held layer of O covers its back. Its lattice constants are r²SCAN+rVV10's. The full, ordered layer is an idealised ending. The clean slab was relaxed in each semilocal method, also from one random shake, which found nothing lower by over 0.02 eV.", "method": {"r²SCAN+rVV10": "Plane-wave PAW in the DFT code, with a cutoff of 570 eV (the middle of a smooth one), 3 × 3 k-points centred on Γ, Gaussian smearing of 0.15 eV extrapolated to zero, and a dipole correction. Spin is collinear, with a free moment. Each site and saddle is converged to 0.03 eV/Å on DFT's own forces, and each saddle's DFT curvature along its path is negative or nearly zero, unless a doubt says otherwise. Forces had an SCF tolerance of 1e-6 eV an atom, which is looser than the default. Each energy had the default, and the program's search for lower electronic states.", "rev-vdW-DF2": "Converged in the same way in the same cell, with a cutoff of 510 eV. r²SCAN+rVV10's points didn't give its barriers, so it had a search of its own, from those paths.", "RPBE": "Converged in the same way in the same cell, with a cutoff of 510 eV. r²SCAN+rVV10's points didn't give its barriers, so it had a search of its own, from those paths.", "search": "The learned potential PET-MAD-S v1.6.0 and then PET-OMAD-S v1.0.0, corrected to this case's 159 r²SCAN+rVV10 points, proposed the structures. From 6 unlike places it found 4 sites and traced 8 paths between sites. Exchange with the surface's atoms isn't covered. Every energy here is DFT's, but which sites a saddle joins, and the stability of each point in other directions, rest on that corrected potential. Two uncorrected potentials also relaxed starts on and between the surface's caps. DFT tried 3 proposals of theirs, which gave no site under the lowest until then.", "left_out": "The energies have no zero-point or thermal part, and no spin–orbit coupling. The cell is neutral, and the surface has no defects but those named."}, "known_errors": ["Against 87 measured barriers on flat faces, mostly of metals, r²SCAN+rVV10's median error is 26% (0.08 eV), more often too high than too low, which misses our mark of 20%. Between cases that share an adatom or a substrate and differ by over 0.1 eV, it has the right order in 169 of 186 pairs, with a mean error of 47% of the mean difference. The measurements have errors too, and those of different laboratories sometimes differ severalfold. Only 9 of them aren't on metals (Ge(001), Si(001), TiO2(110), graphene), and there the median error is 31% (0.09 eV), or 26% in PBEsol.", "Against 26 measured adsorption energies of metal atoms, nearly all on metals, r²SCAN+rVV10's median error is 26% (0.53 eV; always guessing the measured median gives 15%), and it binds too strongly in 21. That misses our mark of 10%.", "A harder search from other starts, begun on another potential, was made for 19 random cases of this sort (4 slower ones, on the less symmetric faces above all, had not ended, and may do worse). It changed 1 of 18 barriers by over 0.03 eV (+0.12 eV), and 3 more had a value in only one of the searches. Rearranged structures are only met by chance, and it met one over 0.1 eV below the usual search's lowest in 4 of those cases. In one its lowest site was 0.1 eV (3%) lower.", "Thicker or wider slabs of this sort weren't tried with an adatom."], "meanings": "An adsorption energy is from the clean slab and the free atom, and is negative where the atom binds. A barrier for hopping is the highest saddle on the lowest route that was found from the adatom's lowest site to a copy of it, less that site's energy. A structure counts as rearranged, and not as a site, if an atom of the slab has left its place, or if the adatom lies over 2 Å below where it would touch the slab from above (by covalent radii). The capping F isn't counted in that height, so a site may lie between the caps or under them. At a site no such F has come off the slab.", "doubts": ["Some of these results are doubtful; see the notes after them."], "energies_eV": {"barrier for hopping, in the easiest direction": {"r²SCAN+rVV10": 0.022, "rev-vdW-DF2": 0.003}, "adsorption energy": {"r²SCAN+rVV10": -0.23, "rev-vdW-DF2": -0.143, "RPBE": -0.024}, "adsorption energy in the rearranged structure": {"r²SCAN+rVV10": -0.51}}, "not_found": ["RPBE has no barrier for hopping in the easiest direction, as its search ended with no route whose site and highest saddle it had both matched to converged ones."], "agreement_between_methods": ["The barrier for hopping spans 0.019 eV among these 2 methods, or 152% of their mean size.", "The adsorption energy spans 0.206 eV among these 3 methods, or 156% of their mean size.", "They agree on the sign of each energy that more than one of them gives."], "rates_per_second": {"about": "At 25, 100, 250 and 400 °C, for crossing one copy of that saddle from the site that its barrier counts from, by transition-state theory with no tunnelling or recrossing. The prefactors haven't been checked against measurements, and an error of 0.1 eV in a barrier changes a rate 49-fold at 25 °C and 5.6-fold at 400 °C.", "hopping, in the easiest direction": {"prefactor": "6.2e12, 7.8e12, 1.1e13, 1.4e13 (assumed to be kT/h, so these rates may be tenfold off or more)", "note": "The barrier is under 3 kT from 25 °C in r²SCAN+rVV10 and rev-vdW-DF2. The motion is then no longer by separate hops, and the rate is only a scale.", "r²SCAN+rVV10": "2.6e12, 3.9e12, 6.7e12, 9.6e12", "rev-vdW-DF2": "5.5e12, 7.1e12, 1.0e13, 1.3e13", "fastest_over_slowest": "2.1, 1.8, 1.5, 1.4"}}, "routes_in_r²SCAN+rVV10": {"barrier for hopping, in the easiest direction": "Routes of this height span the whole plane. On the corrected potential one of them has 3 moves, of 1.3, 0.5 and 1.3 Å, and advances by (0.0, 3.0) Å."}, "sites_and_saddles_in_r²SCAN+rVV10": {"lowest site": {"nearest_neighbours_A": "1 F at 2.17, 1 F at 3.67, 2 F at 3.68, 3 F at 3.69, 2 Ti at 3.85, 1 Ti at 3.86", "height_over_the_clean_slab's_outermost_atom_A": 2.17, "most_displaced_atom_of_the_slab": "Ti, by 0.05 Å", "adatom's_Bader_charge_e": 0.1, "adatom's_Hirshfeld_moment_muB": 0.81, "cell's_moment_muB": 0.98, "change_in_the_work_function_eV": 0.35, "atoms_around_the_adatom_A": "Cu 0.00 0.00 0.00; F 0.01 -0.01 -2.17; F -2.57 1.49 -2.16; F 0.00 2.98 -2.16; F -2.57 -1.51 -2.16; F 2.60 1.47 -2.16; F 0.00 -3.00 -2.16; F 2.60 -1.50 -2.16; Ti -1.76 -0.01 -3.43; Ti 0.89 1.52 -3.43; Ti 0.89 -1.54 -3.43"}, "saddle of the hop": {"energy_over_the_lowest_site_eV": 0.022, "nearest_neighbours_A": "1 F at 2.59, 1 F at 2.67, 1 F at 3.28, 1 F at 3.46, 1 Ti at 3.49", "height_over_the_clean_slab's_outermost_atom_A": 2.16, "most_displaced_atom_of_the_slab": "F, by 0.02 Å", "adatom's_Bader_charge_e": 0.1, "adatom's_Hirshfeld_moment_muB": 0.83, "cell's_moment_muB": 0.98, "change_in_the_work_function_eV": 0.26, "adatom's_rough_share_of_the_motion_along_the_path": 0.96, "atoms_around_the_adatom_A": "Cu 0.00 0.00 0.00; F -1.17 -0.83 -2.15; F 1.43 0.68 -2.15; F -1.18 2.18 -2.15; F 1.41 -2.31 -2.16; Ti -0.31 0.69 -3.41; Ti -0.31 -2.32 -3.41; Ti 2.29 -0.82 -3.41"}, "other site 1": {"energy_over_the_lowest_site_eV": 0.037, "nearest_neighbours_A": "1 F at 2.31, 2 F at 2.32, 3 Ti at 2.67", "height_over_the_clean_slab's_outermost_atom_A": 1.0, "most_displaced_atom_of_the_slab": "F, by 0.43 Å", "adatom's_Bader_charge_e": 0.01, "adatom's_Hirshfeld_moment_muB": 0.0, "change_in_the_work_function_eV": -0.16, "atoms_around_the_adatom_A": "Cu 0.00 0.00 0.00; F 1.07 1.85 -0.88; F 1.06 -1.86 -0.88; F -2.14 -0.01 -0.88; Ti 1.61 0.00 -2.13; Ti -0.81 1.39 -2.13; Ti -0.81 -1.39 -2.13; N 0.00 0.00 -3.38; F 3.45 0.00 -1.05; F -1.73 2.99 -1.05; F -1.73 -2.99 -1.05; Ti 1.76 3.05 -2.28; Ti 1.76 -3.05 -2.28; Ti -3.52 0.00 -2.28"}, "rearranged structure": {"energy_over_the_lowest_site_eV": -0.281, "nearest_neighbours_A": "1 F at 2.11, 1 Ti at 2.46, 1 Ti at 2.60, 1 Ti at 2.71", "height_over_the_clean_slab's_outermost_atom_A": 0.72, "most_displaced_atom_of_the_slab": "F, by 1.89 Å, with its neighbours 1 Ti at 1.99, 1 Cu at 2.11, 1 Ti at 2.21 Å", "adatom's_Bader_charge_e": -0.23, "adatom's_Hirshfeld_moment_muB": 0.0, "change_in_the_work_function_eV": -0.06, "atoms_around_the_adatom_A": "Cu 0.00 0.00 0.00; F -1.63 -1.30 -0.33; Ti 0.69 1.34 -1.94; Ti 0.68 -1.58 -1.95; Ti -1.90 -0.12 -1.92; F 2.50 1.42 -0.74; F -0.21 2.91 -0.76; F 2.44 -1.69 -0.73; F -2.82 1.39 -0.71; F -0.11 -3.20 -0.77; N 1.53 -0.12 -3.08; N -1.05 1.36 -3.05; N -1.06 -1.63 -3.02; Ti 3.24 -0.14 -1.97; Ti -2.04 -2.94 -1.76; Ti -1.95 2.86 -1.98"}}, "in_the_other_searches": {"rev-vdW-DF2": {"lowest site": {"nearest_neighbours_A": "1 F at 2.41, 1 F at 3.79, 1 F at 3.82, 1 F at 3.84, 1 F at 3.88, 1 F at 3.90, 1 F at 3.93", "size_of_the_adatom's_moment_muB": 0.79}, "saddle of the easiest hop": {"nearest_neighbours_A": "1 F at 2.59, 1 F at 3.49, 1 F at 3.50, 1 F at 3.95, 1 F at 3.97", "size_of_the_adatom's_moment_muB": 0.82}}, "RPBE": {"lowest site": {"nearest_neighbours_A": "1 F at 4.19, 1 F at 4.22, 1 F at 4.30, 1 F at 5.03, 1 F at 5.16", "size_of_the_adatom's_moment_muB": 0.97}}}, "clean_surface": {"work_function_eV": {"r²SCAN+rVV10": 4.28, "rev-vdW-DF2": 4.67, "RPBE": 4.54}, "top_layer's_d_band_centre_from_the_Fermi_level_eV": {"r²SCAN+rVV10": {"Ti": 0.63}}}, "free_atom": {"moment_muB": {"r²SCAN+rVV10": 1.0, "rev-vdW-DF2": 1.0, "RPBE": 1.0}}, "notes_on_the_results": {"doubts": ["The search in r²SCAN+rVV10 and rev-vdW-DF2 ended with a site or path that DFT hadn't converged and that might change a barrier.", "The search in RPBE stopped at its limit of paths or time, with rival routes untraced, so a barrier may be too high, and the direction that is called the easiest is only the easiest that was found.", "In rev-vdW-DF2 the routes are those of an earlier round of the search. The last round's corrected potential lost one of them, or put its site or top at a point that DFT hadn't converged, within 0.1 eV.", "The search met a structure in which the atom has gone beneath the surface, or displaced or reacted with its atoms, and which is 0.28 eV lower in r²SCAN+rVV10. So any barriers are those of a metastable adatom, and the barrier to that structure, which wasn't calculated, may be lower."]}, "run_times": ["r²SCAN+rVV10 relaxation of a clean slab (108 atoms): 615 s on 16 vCPUs (AMD EPYC).", "search for sites and paths on the learned potential PET-MAD-S v1.6.0 (109 atoms): 386 s on 8 vCPUs (AMD EPYC).", "r²SCAN+rVV10 single points that steer the search in the DFT code, 11 runs (109 atoms): 166 to 730 s each on 16 vCPUs (AMD EPYC, AMD EPYC 9755, Intel Xeon, Intel Xeon Platinum 8488C).", "search for sites and paths on the learned potential PET-OMAD-S v1.0.0, corrected to the DFT points so far, 32 runs (109 atoms): 196 to 3,160 s each on 8 vCPUs (AMD EPYC, Intel Xeon).", "r²SCAN+rVV10 points that settle a minimum, and its search for lower states, in the DFT code, 12 runs (109 atoms): 808 to 9,048 s each on 16 vCPUs (AMD EPYC, Intel Xeon, Intel Xeon 6975P-C).", "r²SCAN+rVV10 points that settle a saddle, and its search for lower states, in the DFT code, 14 runs (109 atoms): 339 to 5,932 s each on 16 vCPUs (AMD EPYC, AMD EPYC 9755, Intel Xeon, Intel Xeon 6975P-C).", "r²SCAN+rVV10 points that settle a saddle, and its search for lower states, in the DFT code, 2 runs (109 atoms): 11,155 to 12,540 s each on 32 vCPUs (Intel Xeon).", "search for sites between the caps, on the learned potential PET-MAD-S v1.6.0 (109 atoms): 74 s on 16 vCPUs (AMD EPYC).", "search for sites between the caps, on the learned potential PET-OMAD-S v1.0.0 (109 atoms): 34 s on 16 vCPUs (AMD EPYC).", "r²SCAN+rVV10 single point of a clean slab, with the search for lower states, in the DFT code (108 atoms): 613 s on 16 vCPUs (AMD EPYC).", "r²SCAN+rVV10 states of a free atom in the DFT code (1 atoms): 40 s on 8 vCPUs (AMD EPYC).", "r²SCAN+rVV10 single points for the adatom's vibrations in the DFT code, 2 runs (109 atoms): 1,089 to 1,304 s each on 16 vCPUs (AMD EPYC 9755, Intel Xeon 6975P-C).", "rev-vdW-DF2 relaxation of a clean slab, 2 runs (108 atoms): 41 to 285 s each on 16 vCPUs (AMD EPYC).", "rev-vdW-DF2 single point of a clean slab, with the search for lower states, in the DFT code (108 atoms): 246 s on 16 vCPUs (AMD EPYC).", "rev-vdW-DF2 states of a free atom in the DFT code (1 atoms): 20 s on 8 vCPUs (AMD EPYC).", "rev-vdW-DF2 points that settle a saddle, and its search for lower states, in the DFT code, 15 runs (109 atoms): 566 to 5,790 s each on 16 vCPUs (AMD EPYC 9755, Intel Xeon 6975P-C, Intel Xeon Platinum 8488C).", "rev-vdW-DF2 points that settle a minimum, and its search for lower states, in the DFT code, 11 runs (109 atoms): 623 to 3,480 s each on 16 vCPUs (AMD EPYC 9755, Intel Xeon 6975P-C, Intel Xeon Platinum 8488C).", "rev-vdW-DF2 single points that steer the search in the DFT code, 7 runs (109 atoms): 174 to 436 s each on 16 vCPUs (AMD EPYC 9755, Intel Xeon 6975P-C).", "RPBE relaxation of a clean slab, 2 runs (108 atoms): 29 to 284 s each on 16 vCPUs (AMD EPYC).", "RPBE single point of a clean slab, with the search for lower states, in the DFT code (108 atoms): 239 s on 16 vCPUs (AMD EPYC).", "RPBE states of a free atom in the DFT code (1 atoms): 12 s on 8 vCPUs (AMD EPYC).", "RPBE points that settle a saddle, and its search for lower states, in the DFT code, 16 runs (109 atoms): 384 to 10,585 s each on 16 vCPUs (AMD EPYC 9755, Intel Xeon 6975P-C, Intel Xeon Platinum 8488C).", "RPBE points that settle a minimum, and its search for lower states, in the DFT code, 16 runs (109 atoms): 657 to 4,460 s each on 16 vCPUs (AMD EPYC 9755, Intel Xeon 6975P-C, Intel Xeon Platinum 8488C).", "RPBE single points that steer the search in the DFT code, 12 runs (109 atoms): 215 to 620 s each on 16 vCPUs (AMD EPYC 9755, Intel Xeon 6975P-C, Intel Xeon Platinum 8488C).", "search for sites and paths on the learned potential PET-OMAD-S v1.0.0, corrected to the DFT points so far, 5 runs (109 atoms): 1,626 to 9,899 s each on 16 vCPUs (AMD EPYC, Intel Xeon).", "r²SCAN+rVV10 points that settle a minimum, and its search for lower states, in the DFT code (109 atoms): 153 s on one H100.", "rev-vdW-DF2 points that settle a minimum, and its search for lower states, in the DFT code (109 atoms): 177 s on one H100.", "RPBE points that settle a minimum, and its search for lower states, in the DFT code (109 atoms): 189 s on one H100."]}